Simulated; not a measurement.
{"formula": "C9H15GdO12", "space_group": "Cc", "property": "refractive index and optical absorption", "method": {"name": "r²SCAN+rVV10 by independent particles, moved to HSE06's gap, without excitons, local fields, phonons or spin–orbit coupling", "program": "dft", "known_error": "We have no test on magnets, and in our tests on 54 other crystals with direct gaps over 1.2 eV, it missed the refractive index measured below the gap by 3% on average."}, "notes": ["Coordinates of k are in the reciprocal axes of the conventional cell.", "The remaining notes are on the crystal's structure and ground state.", "The gap in r²SCAN+rVV10 is typically 20 to 30% too narrow, by our tests.", "r²SCAN+rVV10 can choose the wrong magnetic order, or give one to a crystal that really has none."], "caution": "Some of these results are doubtful; see the notes after them.", "structure": {"cell": {"a": 11.049, "b": 17.7, "c": 7.022, "beta": 117.61}, "sites": [["Gd", "4a", 0.0006, 0.1679, -0.0012], ["H", "4a", 0.03, 0.0618, 0.3619], ["H", "4a", 0.1278, 0.2261, 0.723], ["H", "4a", 0.1552, 0.138, 0.7609], ["H", "4a", 0.1966, 0.1352, 0.47], ["H", "4a", 0.2385, 0.4914, 0.2981], ["H", "4a", 0.2423, 0.2168, 0.4515], ["H", "4a", 0.2824, 0.2481, 0.0891], ["H", "4a", 0.3543, 0.3985, 0.0473], ["H", "4a", 0.3435, 0.2913, 0.7369], ["H", "4a", 0.3795, 0.1103, 0.856], ["H", "4a", 0.3751, 0.4137, 0.7296], ["H", "4a", 0.3865, 0.1315, 0.356], ["H", "4a", 0.4295, 0.2208, 0.1396], ["H", "4a", 0.4355, 0.4695, 0.1838], ["H", "4a", 0.4628, 0.2323, 0.8178], ["C", "4a", 0.0667, 0.4407, 0.5834], ["C", "4a", 0.0699, 0.4227, 0.0885], ["C", "4a", 0.1346, 0.4917, 0.1693], ["C", "4a", 0.1347, 0.3661, 0.6564], ["C", "4a", 0.1471, 0.3504, 0.1778], ["C", "4a", 0.2224, 0.0091, 0.1615], ["C", "4a", 0.3663, 0.0104, 0.3394], ["C", "4a", 0.4325, 0.0577, 0.9208], ["C", "4a", 0.4361, 0.0781, 0.4219], ["O", "4a", 0.0647, 0.3071, 0.5792], ["O", "4a", 0.1003, 0.2911, 0.0678], ["O", "4a", 0.1528, 0.1853, 0.8306], ["O", "4a", 0.1638, 0.0706, 0.0864], ["O", "4a", 0.1673, 0.0551, 0.5944], ["O", "4a", 0.1696, 0.1802, 0.3795], ["O", "4a", 0.2548, 0.3532, 0.354], ["O", "4a", 0.2605, 0.364, 0.7905], ["O", "4a", 0.3786, 0.253, 0.19], ["O", "4a", 0.3968, 0.2587, 0.6889], ["O", "4a", 0.4211, 0.4153, 0.1903], ["O", "4a", 0.4543, 0.4306, 0.7126]], "relaxed_in": "r²SCAN+rVV10", "starting_structure": "a measured one from the Crystallography Open Database"}, "values": {"refractive_index_at_long_wavelengths": 1.76, "electronic_permittivity": 3.1, "refractive_index_at_589_nm": 1.8, "refractive_index_at_589_nm_by_polarisation": {"at 21° from c": 1.57, "along b": 1.91, "at 48° from a": 1.91}, "birefringence_at_long_wavelengths": 0.299, "birefringence_at_589_nm": 0.335, "abbe_number": 26, "onset_of_direct_absorption_at_1_per_μm_eV": 4.6, "onset_above_band_gap_eV": 0.4, "onset_of_direct_absorption_at_10_per_μm_eV": 4.73, "direct_absorption_at_589_nm_per_μm": 0, "efficiency_of_an_ideal_solar_cell_0.5_μm_thick_by_direct_absorption_percent": 0.0}, "ground_state": {"method": "r²SCAN+rVV10", "program": "dft", "energy_above_hull_meV_per_atom": 69, "magnetic_order": "ferromagnetic", "kind_of_order_is_decided_in_this_method": false}, "notes_on_the_results": {"notes": ["Every transition is moved up by 0.78 eV, which makes the least direct gap 4.21 eV, as in HSE06. That is also its band gap, to within 0.02 eV.", "The transition across r²SCAN+rVV10's least direct gap, at the zone-boundary point k = (0.5, 0.5, 0), is weak: its Kane energy 2|p|²/m is 0.09 eV, as a mean over polarisations. That is summed over the 2 transitions within about 0.03 eV of the lowest. The first transition at that point whose mean Kane energy is 1 eV or more lies 0.55 eV higher.", "Direct absorption that is under 1 per μm, but can still matter in a thick piece, begins at the least direct gap of 4.21 eV.", "Some polarisation reaches 1 per μm at 4.22 eV, but from 4.37 to 4.54 eV none does, and only at 4.69 eV do they all. The first polarisation lies at 53° from c and the last at 11° from c, 64° apart. In between, the strongest absorption falls back to 0.83 per μm, at 4.49 eV.", "Up to 11 eV, the mean ε₂, smoothed by 0.1 eV, has a peak of 5.4 at 5.3 eV.", "In a magnet one shift for all transitions is crude, and those within an ion's own shell, which colour many such crystals, are missing. Local fields would lower the index and the absorption most for light polarised perpendicular to its chains. r²SCAN+rVV10 misplaces the f levels of Gd, so the transitions from or to them are unreliable.", "A weaker band lies below the main absorption, and the onset at 1 per μm may be either's.", "The onsets share the error of HSE06's gap. In our tests on crystals other than halides to which it gave 4 to 6 eV, HSE06 missed 14 measured band gaps by 0.4 eV on average, nearly always too narrow, and 28 edges of absorption by as much, either way.", "The remaining notes are on the crystal's structure and ground state.", "The magnetic order is undecided, since the lowest states are too close to rank with confidence."]}, "run_times": {"this_property": ["HSE06 single point with band energies (74 atoms, 12 k-points, bands at 3 k-points, spin-polarised): 2.2 min on 16 vCPUs (AMD EPYC).", "r²SCAN+rVV10 single point with independent-particle optics (74 atoms, 72 k-points, 36-point k-mesh for the optics, 332 bands, k·p interpolation between the k-points, spin-polarised): 4.0 min on 16 vCPUs (AMD EPYC).", "r²SCAN+rVV10 single point with independent-particle optics (74 atoms, 72 k-points, 1 k-point for the optics, 123 empty bands, spin-polarised): 4.9 min on 16 vCPUs (AMD EPYC).", "Together these used 3.0 vCPU-hours."]}}